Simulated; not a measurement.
{"formula": "NiPu2ZrS5", "space_group": "Cmc2_1", "property": "magnetic ground state among collinear orders", "method": {"name": "r²SCAN", "program": "dft", "known_error": "On compounds of Ce, Yb and the actinides in our tests, it told rightly whether a magnet has a net moment or is an antiferromagnet in 29 of 41, and gave moments to 30 of 43 that have no magnetic order."}, "notes": ["The moments are spins alone, and a site's is that within a sphere whose radius is about 0.4 of its atom's shortest bond.", "A label such as Pu1 counts that element's sites, in the structure's order.", "The values with spin–orbit coupling rest on a further run, with no atom moved and the spins started along c. All the others leave it out. A small change in an actinide's spin doesn't show that the coupling matters little.", "A partly filled 5f shell has several states in r²SCAN, and a calculation can end in one that is up to 0.1 eV per atom above the lowest, with another gap and another ranking of the magnetic orders. In our tests, r²SCAN's volumes for metals with moments on plutonium ran from 6% too small to 10% too large.", "The moments on plutonium are the spins alone, without the orbital moment, which opposes the spin and is usually as large or larger. The real moments on plutonium, and their order, may be quite different, and in many such metals they vanish. With five 5f electrons plutonium's real moment is about 1 μB at most, and with six it is zero, so a larger spin here doesn't mean a larger real moment.", "Plain r²SCAN's moments in the antiferromagnetic metals that we tested were about right where the measured ones are large, but 1 to 2 μB too high where those are about 2 μB or less. Plain r²SCAN also gives moments, small or large, to many metals that have no magnetic order.", "DFT can miss strong correlation in the 5f bands of plutonium, so the real states at the Fermi level may be quite different."], "caution": "Some of these results are doubtful; see the notes after them.", "values": {"magnetic_order": "antiferromagnetic", "kind_of_order_is_decided_in_this_method": false, "net_moment_μB_per_formula_unit": 0.0, "site_moments_μB": {"Ni": [0.22, -0.22], "Pu1": [4.75, -4.75], "Pu2": [4.78, -4.78], "S1": [0.08, -0.08], "S4": [0.04, -0.04]}, "with_spin_orbit": {"sizes_of_spin_moments_μB": {"Ni": 0.2, "Pu": 4.57}}, "without_it_on_the_same_k_points": {"sizes_of_spin_moments_μB": {"Ni": 0.23, "Pu": 4.76}}, "list_of_orders": [{"order": "spins opposed in half of the Pu1–Pu2 pairs at 4.08 Å, all at 5.11 Å, half at 5.53 Å and all of the Pu2–Pu2 pairs at 6.75 Å", "energy_meV_per_magnetic_atom": -0.6}, {"order": "the ground state's order (spins opposed in half of the Pu1–Pu2 pairs at 4.08 Å, none at 5.11 Å, half at 5.53 Å and all of the Pu2–Pu2 pairs at 6.75 Å)", "energy_meV_per_magnetic_atom": -0.5}, {"order": "parallel spins on Pu1 and Pu2 with Ni opposed", "energy_meV_per_magnetic_atom": 0}, {"order": "spins opposed in all of the Pu1–Pu2 pairs at 4.08 Å, none at 5.11 Å, all at 5.53 Å and none of the Pu2–Pu2 pairs at 6.75 Å", "energy_meV_per_magnetic_atom": 22}]}, "structure": {"cell": {"a": 3.737, "b": 16.276, "c": 11.587}, "sites": [["Ni", "4a", 0, 0.0632, 0], ["Pu", "4a", 0, 0.3791, 0.2771], ["Pu", "4a", 0, 0.3934, 0.9254], ["Zr", "4a", 0, 0.3242, 0.5992], ["S", "4a", 0, 0.0001, 0.8324], ["S", "4a", 0, 0.1606, 0.5984], ["S", "4a", 0, 0.193, 0.9442], ["S", "4a", 0, 0.1943, 0.2581], ["S", "4a", 0, 0.4775, 0.597]], "relaxed_in": "r²SCAN", "starting_structure": "a calculated one from the Alexandria database"}, "ground_state": {"method": "r²SCAN", "program": "dft", "energy_above_hull_meV_per_atom": 2}, "notes_on_the_results": {"notes": ["By their coarse meshes of k-points, the list's energies can be several meV off.", "The magnetic order is undecided, since the lowest states are too close to rank with confidence. One of them has a net moment of 10.0 μB per formula unit, and the values are for another. Spins are parallel out to 3.74 Å, and opposed in half of the Pu1–Pu2 pairs at 4.08 Å and in none at 5.11 Å. The spins form (001) layers 1.7 to 4.1 Å apart, two up and two down. The pairs that S bridges at over 140° are Ni–S–Pu at 5.44 Å (167°), all opposed; and Pu–S–Pu at 5.53 Å (149 to 170°), half opposed.", "This is the lowest state found from 14 collinear starts. The list's distances and energies, per Pu, are from rougher runs with fewer k-points, on the structure relaxed from parallel spins. With the full k-points, and relaxed only where that promised a gain, this state lies 0.5 meV per Pu below the state whose large Pu spins are parallel. Relaxing this order promised next to no gain, so its structure is the one to which the parallel start relaxed. The list leaves out further states, from +1.2 up.", "The ground state's bands, in r²SCAN, touch or overlap only slightly, and that functional can close a real gap.", "Spin–orbit coupling takes the ground state's density of states at the Fermi level from 0.09 to 0.20 per eV per atom."]}}